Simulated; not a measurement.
{"formula": "TaFeSb", "space_group": "F-43m", "property": "phonon spectrum", "method": {"name": "harmonic phonons by finite displacements in r²SCAN", "program": "The DFT code for the forces and phonopy 4.13 for the interpolation, with our own scripts for the force constants and sums", "known_error": "In our tests of r²SCAN on insulators without moments, the highest optical frequency at Γ, without any longitudinal shift, was typically 1.3% from the measured one (91 crystals) and the entropy at 298 K 1.2% (62), with nine in ten within about 6 and 4%, but one soft polar mode was 30% too low."}, "notes": ["The force constants are from frozen waves at 8 distinct wavevectors, on a superlattice that is at least 16 Å across.", "The LO–TO splitting is from Born charges and ε∞ found by perturbation theory with r²SCAN.", "The optical frequencies at Γ are without the shift of the longitudinal modes.", "The sums over the modes are given whether or not the crystal survives to each temperature, and leave out anharmonicity and thermal expansion.", "An instability between the calculated wavevectors could be missed, as could a weak one to a uniform strain.", "The Debye temperature is that of a Debye spectrum with the same mean frequency, and can lie far from the usual one, which rests on the sound waves.", "The dispersion's lines are in the reciprocal axes of the conventional cell, and run from Γ up to the wave that doubles the primitive cell. A point with * is interpolated, which is least sure for the lowest branches, and can make a real mode imaginary. At ζ = 0 the longitudinal modes have their shift for that direction.", "The values leave out spin–orbit coupling."], "caution": "The crystal's structure or ground state is in some doubt; see the notes after the results.", "values": {"has_imaginary_modes": false, "highest_frequency_cm-1": 360, "optical_frequencies_at_gamma_cm-1": [182, 182, 182, 276, 276, 276], "highest_longitudinal_frequency_at_gamma_cm-1": 360, "frequencies_at_zone_boundary_cm-1": {"X": [101, 101, 101, 196, 196, 224, 256, 256, 339], "L": [128, 128, 159, 159, 163, 196, 267, 267, 320]}, "dispersion_cm-1": {"(ζ, 0, 0)": {"ζ = 0": [0, 0, 0, 182, 182, 185, 276, 276, 360], "ζ = 1/4*": [37, 37, 78, 178, 186, 186, 273, 273, 358], "ζ = 1/2": [69, 69, 134, 166, 193, 193, 266, 266, 354], "ζ = 3/4*": [92, 92, 116, 197, 197, 204, 259, 259, 345], "ζ = 1": [101, 101, 101, 196, 196, 224, 256, 256, 339]}, "(ζ, ζ, 0)": {"ζ = 0": [0, 0, 0, 182, 182, 185, 276, 276, 360], "ζ = 1/4*": [54, 65, 100, 175, 181, 190, 272, 274, 349], "ζ = 1/2": [92, 126, 150, 154, 182, 204, 267, 275, 320], "ζ = 3/4*": [101, 118, 123, 177, 200, 218, 259, 269, 317], "ζ = 1": [101, 101, 101, 196, 196, 224, 256, 256, 339]}, "(ζ, ζ, ζ)": {"ζ = 0": [0, 0, 0, 182, 182, 185, 276, 276, 360], "ζ = 1/8*": [38, 38, 63, 181, 181, 186, 275, 275, 356], "ζ = 1/4": [75, 75, 116, 178, 178, 188, 272, 272, 344], "ζ = 3/8*": [109, 109, 152, 169, 169, 191, 268, 268, 328], "ζ = 1/2": [128, 128, 159, 159, 163, 196, 267, 267, 320]}}, "density_of_states": {"bin_width_cm-1": 20, "percent_of_modes": [0, 0, 1, 2, 5, 12, 8, 5, 10, 16, 6, 1, 2, 21, 0, 4, 5, 2]}, "mean_frequency_cm-1": 195, "mean_frequency_by_element_cm-1": {"Ta": 143, "Fe": 270, "Sb": 174}, "debye_temperature_of_the_mean_frequency_K": 375, "widest_gap_cm-1": 32, "branch_groups": [{"branches": 6, "range_cm-1": [0, 224], "kinetic_energy_percent": {"Ta": 49, "Sb": 45}}, {"branches": 2, "range_cm-1": [256, 278], "kinetic_energy_percent": {"Fe": 83, "Sb": 14}}, {"branches": 1, "range_cm-1": [307, 360], "kinetic_energy_percent": {"Fe": 93}}], "zero_point_energy_meV_per_atom": 36.3, "vibrational_free_energy_meV_per_atom": {"50 K": 36, "100 K": 33, "200 K": 18, "298 K": -8, "600 K": -130, "1000 K": -350}, "vibrational_entropy_J_per_K_mol_atoms": {"50 K": 2.1, "100 K": 8.5, "200 K": 20.8, "298 K": 29.6, "600 K": 46.3, "1000 K": 58.9}, "isochoric_heat_capacity_J_per_K_mol_atoms": {"50 K": 5.2, "100 K": 13.8, "200 K": 20.9, "298 K": 23.0, "600 K": 24.4, "1000 K": 24.8}, "isochoric_specific_heat_at_298_K_J_per_g_K": 0.192, "mean_on_site_force_constant_N_per_m": {"Ta": 242, "Fe": 251, "Sb": 237}, "rms_displacement_along_one_axis_at_298_K_Å": {"Ta": 0.055, "Fe": 0.056, "Sb": 0.057}, "rms_displacement_along_one_axis_at_0_K_Å": {"Ta": 0.027, "Fe": 0.035, "Sb": 0.03}}, "structure": {"cell": {"a": 5.914}, "sites": [["Ta", "4a", 0, 0, 0], ["Fe", "4c", 0.25, 0.25, 0.25], ["Sb", "4b", 0.5, 0.5, 0.5]], "relaxed_in": "r²SCAN", "starting_structure": "a calculated one from the Alexandria database"}, "ground_state": {"method": "r²SCAN", "program": "dft", "energy_above_hull_meV_per_atom": 0, "magnetic_order": "none"}, "notes_on_the_results": {"notes": ["The zone's boundary is listed only where a wave doubles the cell. The softest mode there has 64% of its kinetic energy on Ta and 36% on Sb, and moves the atoms mostly along the wavevector.", "The remaining notes are on the crystal's structure and ground state.", "Without spin–orbit coupling, a narrow gap in r²SCAN of a compound of Sb, Te, Hg or Tl can be too wide as well as too narrow."]}, "run_times": {"this_property": ["r²SCAN single point, 8 runs: from 8 s (3 atoms, 8×8×8 k-mesh) to 24 s (6 atoms, 256 k-points) on 4 vCPUs (AMD EPYC), summing to 2.3 min.", "r²SCAN single point, 16 runs (12 atoms, 128 k-points): 13 to 16 s each on 16 vCPUs (AMD EPYC), summing to 3.8 min.", "r²SCAN DFPT permittivity and Born charges with their ground state (3 atoms, 7×7×7 k-mesh, further k-points of its own for the field's response): 11 s on 4 vCPUs (AMD EPYC).", "phonopy, phonon spectrum and thermal properties from given force constants (3 atoms): 2 s on 4 vCPUs (AMD EPYC).", "phonopy, phonon density of states from given force constants (3 atoms): 2 s on 4 vCPUs (AMD EPYC).", "phonopy, phonon dispersion from given force constants (3 atoms): 2 s on 4 vCPUs (AMD EPYC).", "Together these used 71 vCPU-minutes."]}}